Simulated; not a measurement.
{"property": "core-level binding energies and their shifts (XPS)", "surface": "hydroxylated monoclinic HfO₂(-111), with 2.3 terminal OH and 2.3 bridging OH per nm²", "species": "APTES ((3-aminopropyl)triethoxysilane), adsorbed whole. 1 of its O is bonded to 1 Hf of the surface; its N is bonded to 1 Hf of the surface; its Si is bonded to 1 O of the surface. It accepts 1 hydrogen bond. Within the slab 1 O–H bond opened and 1 O–H bond formed.", "structure_from": "r²SCAN+rVV10 in our DFT code relaxed it, after a search with a learned potential. It's the lowest structure found in which the adsorbate stays whole, and its reactions, which may lead lower, weren't searched for. In that functional it lies at -2.87 eV from the clean slab and the free adsorbate.", "series": ["Core levels after adsorption of APTES on hydroxylated crystalline oxides, changing the oxide", "Core levels after adsorption of APTES on the metals, nitrides and oxides that meet in selective deposition, changing the surface"], "slab": "The slab was cut from the bulk crystal, with 3 trilayers, of which the lowest is held. Water was split on it, at places that were sought with the learned potential PET-MAD and ranked in r²SCAN+rVV10. Its back has the same ending, which is held too. Here its cell has 35 H, 81 O, 36 Hf, N, 9 C and Si in all, on 1.31 nm², which makes 0.76 of the added species per nm². A terminal OH can lean over to bridge two Hf at almost no change of energy, so an adsorbate can move it. On the like face of ZrO₂ every OH is bridging.", "definition": "A binding energy is the energy that takes one electron out of that atom's core shell, with the other electrons relaxed and the nuclei held, as in the main line of an X-ray photoelectron spectrum (XPS). It counts from the clean face's vacuum level, with the substrate's own lines held where they are on the clean face, as spectra are aligned in practice. A measured spectrum counts from the sample's Fermi level, and so lies several eV lower, so it's the distances between the lines here, the substrate's included, that compare with one. A shift is this line less the other, so that a positive one is a higher binding energy. Its initial-state part is the change in the depth of the shell's Kohn–Sham level without a hole, and its final-state part is the rest, which is negative where the hole is better screened. Satellites, multiplets and vibrations are left out.", "method": "Plane-wave PAW DFT in VASP 6.6.1, in r²SCAN, HSE06 and PBEsol, all on that one structure, with a cutoff of 450 eV, real-space projectors, Gaussian smearing of 0.05 eV, the Γ point, and the Coulomb kernel cut off across the vacuum. The PAW files are H, O, Hf_sv_GW, N_GW, C and Si_GW. Each energy is the difference of two self-consistent total energies, with and without the hole (ΔSCF). The hole is spherical and has no spin, and the rest of the core is frozen. The runs have no spin. The electron leaves the slab. Our own classical correction turns the thin slab, with a hole in every cell, into a thick solid with one hole. It treats the hole as a charge in a layered dielectric (after Komsa and Pasquarello, Phys. Rev. Lett. 110, 095505, 2013), whose permittivity is the slab's own answer to a field in r²SCAN. With a hole the bands' fillings are held, with few or no empty bands, so VASP's warnings of too few bands and of their order are expected. The energy is minimised until a step gains under 3 meV, or for at most 16 steps (twice, if those still gain over 30), in PBEsol from the ground state's orbitals, and then in each other functional from the last one's. That aims at the state which grows out of the ground state, though where the hole pulls an empty level down, electrons can drift into it. Charges are Bader's, from critic2, and count the hole's own. They're only a rough guide to a shift, since a hole makes its atom's basin swell, and the border between two atoms of one element moves easily. So a species' gain of Bader electrons overstates what the hole draws from the slab, most of all where its atom is bonded to the surface. A bond here is a distance within about 0.4 Å of the sum of two covalent radii.", "scale": "The calculation gives only differences, so each functional is made to match one measured line of each element, which no shift depends on: Si 2p3/2 at 107.1 eV in SiH4 gas (our estimate from the 107.3 eV that Ozaki et al., 2016 give for Si 2p, which we take for the doublet's centre); O 1s at 539.9 eV in H2O gas (as given by Ozaki et al., 2016); N 1s at 405.52 eV in NH3 gas (as given by Jana and Herbert, 2023); C 1s at 290.84 eV in CH4 gas (as given by Wang and Chong, 2025); Hf 4f7/2 at 14.2 eV from the Fermi level in hafnium (as given by the X-Ray Data Booklet), with HSE06 made to match r²SCAN on HfCl4 gas instead. ", "known_errors": "Our lab check was on OH, water and small molecules on oxides, half of them on TiO₂. r²SCAN missed 14 measured shifts between two lines of one element in one sample by 0.30 eV on average, or 11% of their mean size (HSE06 by 0.31 eV and PBEsol by 0.29 eV), and by 1.1 at most, and had the right sign in 14 of the 14 of 0.2 eV or more. It missed 4 distances between lines of unlike elements by 0.34 eV on average, or 0.16% (HSE06 by 0.26 eV and PBEsol by 0.53 eV), and by 0.5 at most. That met our own marks. It had no case like this one, with such a species on this sort of substrate, so these values' errors may be larger. A transition metal's own line in a compound is less sure: r²SCAN missed 6 measured shifts of Ti, Cr, Fe and Co between gases by 0.45 eV on average, or 18% (HSE06 by 0.30 eV). The scale of Hf is set in a metallic crystal, and carries over to other materials less well. On such scales r²SCAN's binding energies of gases were off from measurements by -0.1 to +0.1 eV for Sn, -1.2 to -0.3 eV for Ti, -1.1 to -0.3 eV for Cr, +0.3 to +0.4 eV for Fe and +0.2 to +0.9 eV for Co (at most 0.3%), and no other element was tested. A distance between such a line and another element's has that error too, and shifts between like compounds should be surer. On the molecules by which we chose the PAW files, r²SCAN's shifts differed on average from those of all-electron PySCF, whose whole core relaxes, by 0.18 eV for Si (7%; 6 molecules; 0.11 eV in the final-state part alone), 0.03 eV for O (2%; 8 molecules; 0.05 eV in the final-state part alone), 0.04 eV for N (1%; 8 molecules; 0.02 eV in the final-state part alone), 0.05 eV for C (1%; 10 molecules; 0.03 eV in the final-state part alone) and 0.04 eV for Hf (2%; 3 molecules; 0.25 eV in the final-state part alone). In tests on a few insulators and semiconductors, a line moved by 0.03 eV on average and 0.16 at most with the holes twice as far apart, at the same coverage (21 holes, in PBEsol); by 0.03 eV on average and 0.10 at most with a thicker slab (9 holes, in PBEsol); by 0.01 eV on average and 0.08 at most with a finer k-mesh (15 holes, in PBEsol); by 0.03 eV on average and 0.13 at most with a cutoff of 600 eV and exact projectors (9 holes, in r²SCAN). Between our thin slabs of one compound, the distance of the substrate's own lines from each other varies by up to about 0.4 eV (0.7 in SrTiO₃). No shift of a surface species from a free molecule was checked against measurements, and such a one also has the error of the face's vacuum level. The lines are for this coverage, and include the field of the species in the other cells. In three PBEsol tests outside metals, a quarter of the coverage moved a line by 0.14 to 0.37 eV, or 14 to 27% of the species' change to the vacuum level. A line also depends on its structure: bonds 0.02 Å shorter moved one molecule's Hf 4f by 0.22 eV.", "doubts_on_the_structure": ["It counts as whole, but has 1 Si–O bond stretched by over 18%, and so has gone part of the way to a reaction."], "not_calculated": "The lines of 1 further sort of atom in or beside the species.", "substrate": {"about": "Its own lines are of a hole on one atom near the clean slab's middle, which is only 5 Å under its outermost atoms, moved by their initial-state shifts to the mean of that element's atoms there.", "binding_energy_eV": {"Hf 4f7/2": {"r²SCAN": 21.33, "HSE06": 21.31, "PBEsol": 20.97}, "O 1s": {"r²SCAN": 535.2, "HSE06": 535.2, "PBEsol": 535.35}}, "standard_deviation_of_those_atoms'_levels_in_r²SCAN_eV": {"Hf": 0.05, "O": 0.21}, "electronic_permittivity_in_the_slab's_middle_in_r²SCAN": 4.5, "change_of_the_vacuum_level_from_the_clean_face's_in_r²SCAN_eV": -0.81}, "lines": [{"line": "Si 2p3/2", "atom": "Si1", "which_is": "Si in APTES, bonded to 3 O and C, and to O of the surface", "atoms_like_it_with_itself": 1, "bond_lengths_ang": {"O": [1.67, 1.7, 1.94], "C": [1.93], "surface O": [1.68]}, "height_over_the_clean_face's_outermost_heavy_atom_ang": 1.0, "binding_energy_eV": {"r²SCAN": 106.7, "HSE06": 106.74, "PBEsol": 106.52}, "shifts": [{"from": "free APTES's Si bonded to 3 O and C", "eV": {"r²SCAN": -0.14, "HSE06": -0.14, "PBEsol": -0.21}, "initial-state_part_in_r²SCAN_eV": 1.11, "final-state_part_in_r²SCAN_eV": -1.25}], "in_r²SCAN": {"bader_charge_without_and_with_the_hole_e": [3.12, 2.96], "species'_gain_of_bader_electrons_with_the_hole": 0.28, "correction_for_the_hole's_images_already_included_eV": 2.76}}, {"line": "O 1s", "atom": "O2", "which_is": "O in APTES, bonded to C and Si, and to Hf of the surface", "atoms_like_it_with_itself": 1, "bond_lengths_ang": {"C": [1.43], "Si": [1.94], "surface Hf": [2.07]}, "height_over_the_clean_face's_outermost_heavy_atom_ang": 0.5, "binding_energy_eV": {"r²SCAN": 536.34, "HSE06": 536.32, "PBEsol": 536.48}, "shifts": [{"from": "the substrate's own line", "eV": {"r²SCAN": 1.14, "HSE06": 1.12, "PBEsol": 1.13}, "initial-state_part_in_r²SCAN_eV": 0.34, "final-state_part_in_r²SCAN_eV": 0.8}, {"from": "free APTES's O bonded to C and Si", "eV": {"r²SCAN": -0.97, "HSE06": -0.97, "PBEsol": -0.93}, "initial-state_part_in_r²SCAN_eV": 0.59, "final-state_part_in_r²SCAN_eV": -1.56}], "in_r²SCAN": {"bader_charge_without_and_with_the_hole_e": [-1.3, -0.77], "species'_gain_of_bader_electrons_with_the_hole": 0.2, "correction_for_the_hole's_images_already_included_eV": 2.7}}, {"line": "N 1s", "atom": "N3", "which_is": "N in APTES, bonded to 2 H and C, and to Hf of the surface", "atoms_like_it_with_itself": 1, "bond_lengths_ang": {"H": [1.02, 1.02], "C": [1.48], "surface Hf": [2.35]}, "height_over_the_clean_face's_outermost_heavy_atom_ang": 0.7, "binding_energy_eV": {"r²SCAN": 404.96, "HSE06": 405.03, "PBEsol": 404.93}, "shifts": [{"from": "free APTES's N bonded to 2 H and C", "eV": {"r²SCAN": 0.4, "HSE06": 0.47, "PBEsol": 0.33}, "initial-state_part_in_r²SCAN_eV": 1.97, "final-state_part_in_r²SCAN_eV": -1.57}], "in_r²SCAN": {"bader_charge_without_and_with_the_hole_e": [-1.23, -1.26], "species'_gain_of_bader_electrons_with_the_hole": 0.17, "correction_for_the_hole's_images_already_included_eV": 2.7}}, {"line": "C 1s", "atom": "C4", "which_is": "C in APTES, bonded to 2 H, O and C", "atoms_like_it_with_itself": 3, "bond_lengths_ang": {"H": [1.09, 1.11], "O": [1.41], "C": [1.51]}, "height_over_the_clean_face's_outermost_heavy_atom_ang": 1.4, "binding_energy_eV": {"r²SCAN": 291.28, "HSE06": 291.33, "PBEsol": 291.22}, "shifts": [{"from": "free APTES's C bonded to 2 H, O and C", "eV": {"r²SCAN": -0.6, "HSE06": -0.58, "PBEsol": -0.65}, "initial-state_part_in_r²SCAN_eV": 0.61, "final-state_part_in_r²SCAN_eV": -1.21}], "in_r²SCAN": {"bader_charge_without_and_with_the_hole_e": [0.54, -0.54], "species'_gain_of_bader_electrons_with_the_hole": 0.11, "range_of_the_like_atoms'_initial-state_shifts_from_this_one_eV": [-0.19, 0.18], "correction_for_the_hole's_images_already_included_eV": 2.8}}, {"line": "O 1s", "atom": "O5", "which_is": "O in APTES, bonded to C and Si", "atoms_like_it_with_itself": 1, "bond_lengths_ang": {"C": [1.41], "Si": [1.67]}, "height_over_the_clean_face's_outermost_heavy_atom_ang": 1.5, "binding_energy_eV": {"r²SCAN": 536.54, "HSE06": 536.5, "PBEsol": 536.61}, "shifts": [{"from": "the substrate's own line", "eV": {"r²SCAN": 1.34, "HSE06": 1.31, "PBEsol": 1.26}, "initial-state_part_in_r²SCAN_eV": 0.13, "final-state_part_in_r²SCAN_eV": 1.21}, {"from": "free APTES's O bonded to C and Si", "eV": {"r²SCAN": -0.77, "HSE06": -0.78, "PBEsol": -0.8}, "initial-state_part_in_r²SCAN_eV": 0.37, "final-state_part_in_r²SCAN_eV": -1.14}], "in_r²SCAN": {"bader_charge_without_and_with_the_hole_e": [-1.39, -0.79], "species'_gain_of_bader_electrons_with_the_hole": 0.13, "correction_for_the_hole's_images_already_included_eV": 2.8}}, {"line": "O 1s", "atom": "O6", "which_is": "O in APTES, bonded to C and Si", "atoms_like_it_with_itself": 1, "bond_lengths_ang": {"C": [1.42], "Si": [1.7]}, "hydrogen_bonds": ["accepted from O, 1.87 Å from the H"], "height_over_the_clean_face's_outermost_heavy_atom_ang": 2.1, "binding_energy_eV": {"r²SCAN": 536.89, "HSE06": 536.86, "PBEsol": 536.98}, "shifts": [{"from": "the substrate's own line", "eV": {"r²SCAN": 1.69, "HSE06": 1.66, "PBEsol": 1.63}, "initial-state_part_in_r²SCAN_eV": 0.49, "final-state_part_in_r²SCAN_eV": 1.2}, {"from": "free APTES's O bonded to C and Si", "eV": {"r²SCAN": -0.42, "HSE06": -0.43, "PBEsol": -0.43}, "initial-state_part_in_r²SCAN_eV": 0.73, "final-state_part_in_r²SCAN_eV": -1.15}], "in_r²SCAN": {"bader_charge_without_and_with_the_hole_e": [-1.37, -0.79], "species'_gain_of_bader_electrons_with_the_hole": 0.16, "correction_for_the_hole's_images_already_included_eV": 2.91}}, {"line": "C 1s", "atom": "C7", "which_is": "C in APTES, bonded to 2 H, C and Si", "atoms_like_it_with_itself": 1, "bond_lengths_ang": {"H": [1.1, 1.1], "C": [1.53], "Si": [1.93]}, "height_over_the_clean_face's_outermost_heavy_atom_ang": 1.5, "binding_energy_eV": {"r²SCAN": 288.71, "HSE06": 288.76, "PBEsol": 288.79}, "shifts": [{"from": "free APTES's C bonded to 2 H, C and Si", "eV": {"r²SCAN": -0.74, "HSE06": -0.75, "PBEsol": -0.77}, "initial-state_part_in_r²SCAN_eV": 0.37, "final-state_part_in_r²SCAN_eV": -1.11}], "in_r²SCAN": {"bader_charge_without_and_with_the_hole_e": [-0.54, -1.29], "species'_gain_of_bader_electrons_with_the_hole": 0.14, "correction_for_the_hole's_images_already_included_eV": 2.8}}, {"line": "C 1s", "atom": "C8", "which_is": "C in APTES, bonded to 2 H, N and C", "atoms_like_it_with_itself": 1, "bond_lengths_ang": {"H": [1.09, 1.1], "N": [1.48], "C": [1.53]}, "height_over_the_clean_face's_outermost_heavy_atom_ang": 1.7, "binding_energy_eV": {"r²SCAN": 291.04, "HSE06": 291.11, "PBEsol": 291.01}, "shifts": [{"from": "free APTES's C bonded to 2 H, N and C", "eV": {"r²SCAN": 0.1, "HSE06": 0.13, "PBEsol": 0.04}, "initial-state_part_in_r²SCAN_eV": 1.21, "final-state_part_in_r²SCAN_eV": -1.11}], "in_r²SCAN": {"bader_charge_without_and_with_the_hole_e": [0.33, -0.76], "species'_gain_of_bader_electrons_with_the_hole": 0.14, "correction_for_the_hole's_images_already_included_eV": 2.8}}, {"line": "C 1s", "atom": "C9", "which_is": "C in APTES, bonded to 2 H and 2 C", "atoms_like_it_with_itself": 1, "bond_lengths_ang": {"H": [1.09, 1.09], "C": [1.53, 1.53]}, "height_over_the_clean_face's_outermost_heavy_atom_ang": 1.6, "binding_energy_eV": {"r²SCAN": 289.79, "HSE06": 289.84, "PBEsol": 289.81}, "shifts": [{"from": "free APTES's C bonded to 2 H and 2 C", "eV": {"r²SCAN": -0.39, "HSE06": -0.38, "PBEsol": -0.44}, "initial-state_part_in_r²SCAN_eV": 0.7, "final-state_part_in_r²SCAN_eV": -1.09}], "in_r²SCAN": {"bader_charge_without_and_with_the_hole_e": [0.03, -1.06], "species'_gain_of_bader_electrons_with_the_hole": 0.12, "correction_for_the_hole's_images_already_included_eV": 2.8}}, {"line": "Hf 4f7/2", "atom": "Hf10", "which_is": "surface Hf bonded to 6 O, and to N of the species", "atoms_like_it_with_itself": 1, "bond_lengths_ang": {"O": [2.05, 2.07, 2.14, 2.18, 2.2, 2.22], "species N": [2.35]}, "height_over_the_clean_face's_outermost_heavy_atom_ang": -1.6, "binding_energy_eV": {"r²SCAN": 21.41, "HSE06": 21.41, "PBEsol": 21.04}, "shifts": [{"from": "the substrate's own line", "eV": {"r²SCAN": 0.08, "HSE06": 0.1, "PBEsol": 0.07}, "initial-state_part_in_r²SCAN_eV": 0.0, "final-state_part_in_r²SCAN_eV": 0.08}], "in_r²SCAN": {"bader_charge_without_and_with_the_hole_e": [2.66, 2.79], "correction_for_the_hole's_images_already_included_eV": 2.47}}, {"line": "O 1s", "atom": "O11", "which_is": "surface O bonded to 2 Hf, and to Si of the species", "atoms_like_it_with_itself": 1, "bond_lengths_ang": {"Hf": [2.11, 2.22], "species Si": [1.68]}, "height_over_the_clean_face's_outermost_heavy_atom_ang": -0.6, "binding_energy_eV": {"r²SCAN": 535.58, "HSE06": 535.55, "PBEsol": 535.67}, "shifts": [{"from": "the substrate's own line", "eV": {"r²SCAN": 0.37, "HSE06": 0.35, "PBEsol": 0.33}, "initial-state_part_in_r²SCAN_eV": -0.12, "final-state_part_in_r²SCAN_eV": 0.49}], "in_r²SCAN": {"bader_charge_without_and_with_the_hole_e": [-1.47, -0.87], "correction_for_the_hole's_images_already_included_eV": 2.59}}, {"line": "O 1s", "atom": "O12", "which_is": "surface O bonded to 2 H and Hf", "atoms_like_it_with_itself": 1, "bond_lengths_ang": {"H": [0.97, 0.99], "Hf": [2.28]}, "hydrogen_bonds": ["donated to O, 1.87 Å from the H"], "height_over_the_clean_face's_outermost_heavy_atom_ang": 0.2, "binding_energy_eV": {"r²SCAN": 538.98, "HSE06": 539.0, "PBEsol": 538.82}, "shifts": [{"from": "the substrate's own line", "eV": {"r²SCAN": 3.78, "HSE06": 3.8, "PBEsol": 3.47}, "initial-state_part_in_r²SCAN_eV": 1.96, "final-state_part_in_r²SCAN_eV": 1.82}], "in_r²SCAN": {"bader_charge_without_and_with_the_hole_e": [-1.34, -0.9], "correction_for_the_hole's_images_already_included_eV": 2.64}}, {"line": "Hf 4f7/2", "atom": "Hf13", "which_is": "surface Hf bonded to 6 O, and to O of the species", "atoms_like_it_with_itself": 1, "bond_lengths_ang": {"O": [2.07, 2.09, 2.15, 2.2, 2.22, 2.22], "species O": [2.07]}, "height_over_the_clean_face's_outermost_heavy_atom_ang": -1.6, "binding_energy_eV": {"r²SCAN": 21.18, "HSE06": 21.17, "PBEsol": 20.83}, "shifts": [{"from": "the substrate's own line", "eV": {"r²SCAN": -0.14, "HSE06": -0.14, "PBEsol": -0.14}, "initial-state_part_in_r²SCAN_eV": -0.21, "final-state_part_in_r²SCAN_eV": 0.07}], "in_r²SCAN": {"bader_charge_without_and_with_the_hole_e": [2.67, 2.81], "correction_for_the_hole's_images_already_included_eV": 2.5}}], "agreement_of_the_functionals": {"shifts_whose_sign_they_agree_on": 14, "shifts_whose_sign_they_disagree_on": 0, "other_shifts_within_0.1_eV_of_zero_in_one_or_more": 2, "their_mean_span": "0.07 eV, or 9% of the shifts' mean size"}, "clean_face's_top_atoms'_binding_energies_in_r²SCAN_eV": ["O bonded to H and Hf, 0.0 Å deep: 535.96", "Hf bonded to 7 O, 1.9 Å deep: 21.28", "Hf bonded to 7 O, 2.2 Å deep: 21.59", "O bonded to H and 2 Hf, 0.6 Å deep: 536.22", "O bonded to 3 Hf, 1.3 Å deep: 534.75", "O bonded to 3 Hf, 1.2 Å deep: 535.15", "Hf bonded to 6 O, 1.9 Å deep: 21.52", "O bonded to 4 Hf, 2.8 Å deep: 535.51", "O bonded to 3 Hf, 2.0 Å deep: 534.75", "O bonded to 3 Hf, 1.7 Å deep: 535.11", "O bonded to 3 Hf, 3.2 Å deep: 535.19"], "structure": {"about": "In Å, with z along the outward normal. The atoms with lines are numbered, and the rest of the species and the slab's nearest atoms follow.", "cell_ang": [[11.87, 0.0, 0.0], [-4.945, 11.033, 0.0], [0.0, 0.0, 27.0]], "atoms": ["Si1 0.00 0.00 0.00", "O2 -1.41 1.22 -0.54", "N3 3.83 -2.68 -0.34", "C4 -1.31 -2.41 0.40", "O5 -1.27 -1.00 0.44", "O6 0.44 1.29 1.02", "C7 1.45 -1.18 0.47", "C8 3.99 -1.57 0.64", "C9 2.85 -0.56 0.57", "Hf10 4.30 -2.51 -2.63", "O11 0.42 0.22 -1.62", "O12 1.84 2.96 -0.79", "Hf13 -1.32 1.17 -2.61", "C 0.76 1.15 2.40", "C -0.47 1.14 3.28", "C -2.43 1.69 0.34", "C -2.18 3.12 0.80", "C -1.58 -3.00 1.77", "H 4.50 -3.42 -0.13", "H 2.91 -3.08 -0.22", "H 4.03 -2.00 1.65", "H 4.96 -1.09 0.45", "H 2.93 0.06 1.47", "H 3.00 0.10 -0.28", "H 1.23 -1.74 1.39", "H 1.44 -1.93 -0.33", "H 1.32 0.22 2.57", "H 1.42 1.98 2.67", "H -1.12 0.30 3.03", "H -1.05 2.06 3.17", "H -0.18 1.04 4.33", "H -2.46 1.01 1.20", "H -3.40 1.62 -0.16", "H -2.32 3.81 -0.04", "H -1.17 3.23 1.19", "H -2.90 3.39 1.58", "H -2.15 -2.70 -0.27", "H -0.40 -2.85 -0.02", "H -0.77 -2.76 2.45", "H -1.68 -4.08 1.70", "H -2.51 -2.59 2.18", "H 2.74 2.72 -0.55", "H 1.22 2.44 -0.22", "O 5.58 -0.95 -2.96", "O 5.28 -3.51 -4.16", "O 0.00 2.74 -2.87", "O -0.26 0.25 -4.15", "Hf 1.41 -0.67 -3.26", "O 2.51 -2.51 -3.82", "O -3.10 1.20 -3.82", "H 1.87 -4.92 -0.59", "O 3.24 -0.63 -2.29", "O -2.23 -0.83 -2.49", "O 6.11 -3.32 -1.68", "O 3.36 -4.51 -2.39", "O -2.40 3.08 -2.28", "Hf 1.96 3.28 -3.05", "H 8.22 -0.93 -0.52", "O 1.05 -4.68 -1.02", "H 6.62 -2.58 -1.28", "O 3.96 2.91 -2.28", "Hf -1.81 -2.82 -2.96", "O -3.03 -4.39 -2.20", "O 0.21 -2.29 -2.77", "O 7.39 -0.94 -1.00"]}, "run_times": ["the ground state of a slab in VASP, in PBEsol and then r²SCAN and then HSE06, with its answer to a field (163 atoms): 4,262 s on 16 vCPUs (AMD EPYC).", "a core hole of a slab in VASP, in PBEsol and then r²SCAN and then HSE06, 13 runs (163 atoms): 2,135 to 4,200 s each on 16 vCPUs (AMD EPYC, Intel Xeon)."]}